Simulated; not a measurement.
{"formula": "Ni17Ge4Se4", "space_group": "P4mm", "property": "relaxed structure and formation energy", "method": {"name": "r²SCAN+rVV10", "program": "dft", "known_error": "On layered crystals in our tests, it missed measured formation enthalpies by 0.08 eV per atom and volumes by 1.9% on average. Its competing phases and elements may have used any of our builds. Put on one zero, their energies agreed within 0.13 meV per atom in nine of ten, but about one magnetic run in fifty ended in another state."}, "notes": ["A learned potential took the relaxation's first steps, and DFT finished it. No distortion of lower symmetry was looked for, except any that an order of spins or orbitals brings, so the crystal may be unstable against one.", "The hull is built from a list of measured and predicted phases of these elements, in the same method. Most of those were relaxed by a learned potential and then loosely by DFT, which in a few left the potential's cell as it was.", "In our tests the cohesive energies of 22 transition metals missed by 0.4 eV per atom on average, and a compound carries its elements' errors in proportion.", "The states at the Fermi level are averaged over about 0.1 eV.", "A label such as Ni1 counts that element's sites, in the structure's order.", "The formation energy is relative to ferromagnetic fcc Ni, diamond Ge and trigonal Se.", "Our list of phases has no other structure of this formula, so none was compared.", "The relaxed crystal is itself among the listed phases, one from the Materials Project."], "caution": "Some of these results are doubtful; see the notes after them.", "values": {"formation_energy_eV_per_atom": -0.284, "energy_above_hull_meV_per_atom": 12, "cohesive_energy_eV_per_atom": 4.7, "band_gap_eV": 0.0, "states_at_fermi_level_per_eV_per_atom": 0.41, "unenhanced_sommerfeld_coefficient_mJ_per_K2_per_mol_of_atoms": 0.97, "density_g_per_cm3": 8.37, "volume_Å3_per_atom": 12.73, "magnetic_order": "ferrimagnetic", "kind_of_order_is_decided_in_this_method": false, "net_moment_μB_per_formula_unit": 0.15, "dimensions_of_bonding": 2, "is_polar": true, "nearest_neighbours_Å": {"Ni–Se": 2.27, "Ni–Ge": 2.46, "Ni–Ni": 2.47}, "neighbours": {"Ni1, Ni2, Ni4, Ni5, Ni6 and Ni9": "8 Ni at 2.47 to 2.52 Å and 4 Ge at 2.49 to 2.52 Å [cuboctahedron]", "Ni3": "5 Se (1 at 2.27 and 4 at 2.54 Å) and 4 Ni at 2.63 Å", "Ni7, Ni10 and Ni11": "2 Se at 2.30 to 2.31 Å, 2 Ge at 2.47 to 2.48 Å and 6 Ni at 2.50 to 2.52 Å", "Ni8": "2 Se at 2.40 Å, 2 Ge at 2.46 Å and 8 Ni (2 at 2.51, 4 at 2.52 and 2 at 2.63 Å)", "Ge1, Ge2, Ge3 and Ge4": "12 Ni at 2.46 to 2.52 Å [cuboctahedron]", "Se1": "5 Ni (1 at 2.27 and 4 at 2.30 Å)", "Se2 and Se4": "4 Ni at 2.31 Å", "Se3": "8 Ni (4 at 2.40 and 4 at 2.54 Å)"}, "shortest_distances_of_other_pairs_Å": {"Ge–Ge": 3.51}, "lowest_mixture_of_other_formulas": [{"formula": "Ni5GeSe2", "space_group": "I4/mmm", "share_of_atoms": 0.64, "formation_energy_eV_per_atom": -0.33, "structure_is_from": "OQMD"}, {"formula": "Ni3Ge", "space_group": "Pm-3m", "share_of_atoms": 0.32, "formation_energy_eV_per_atom": -0.264, "structure_is_from": "the Materials Project"}, {"formula": "Ni", "share_of_atoms": 0.04}], "energy_above_that_mixture_meV_per_atom": 12}, "structure": {"cell": {"a": 3.558, "c": 25.14}, "sites": [["Ni", "1a", 0, 0, 0], ["Ni", "1a", 0, 0, 0.1368], ["Ni", "1a", 0, 0, 0.3551], ["Ni", "1b", 0.5, 0.5, 0.5029], ["Ni", "1b", 0.5, 0.5, 0.6399], ["Ni", "2c", 0.5, 0, 0.0684], ["Ni", "2c", 0.5, 0, 0.2067], ["Ni", "2c", 0.5, 0, 0.4324], ["Ni", "2c", 0.5, 0, 0.5712], ["Ni", "2c", 0.5, 0, 0.7095], ["Ni", "2c", 0.5, 0, 0.9301], ["Ge", "1a", 0, 0, 0.5003], ["Ge", "1a", 0, 0, 0.6405], ["Ge", "1b", 0.5, 0.5, 0.1381], ["Ge", "1b", 0.5, 0.5, 0.9985], ["Se", "1a", 0, 0, 0.265], ["Se", "1a", 0, 0, 0.8715], ["Se", "1b", 0.5, 0.5, 0.3685], ["Se", "1b", 0.5, 0.5, 0.7681]], "relaxed_in": "r²SCAN+rVV10", "before_relaxation": {"source": "a calculated one from the Materials Project", "space_group": "P4mm", "cell": {"a": 3.601, "c": 25.43}, "sites": [["Ni", "1a", 0, 0, 0], ["Ni", "1a", 0, 0, 0.1375], ["Ni", "1a", 0, 0, 0.3551], ["Ni", "1b", 0.5, 0.5, 0.5011], ["Ni", "1b", 0.5, 0.5, 0.6378], ["Ni", "2c", 0.5, 0, 0.0688], ["Ni", "2c", 0.5, 0, 0.2079], ["Ni", "2c", 0.5, 0, 0.4313], ["Ni", "2c", 0.5, 0, 0.5692], ["Ni", "2c", 0.5, 0, 0.7079], ["Ni", "2c", 0.5, 0, 0.9296], ["Ge", "1a", 0, 0, 0.4985], ["Ge", "1a", 0, 0, 0.6388], ["Ge", "1b", 0.5, 0.5, 0.1392], ["Ge", "1b", 0.5, 0.5, 0.998], ["Se", "1a", 0, 0, 0.2654], ["Se", "1a", 0, 0, 0.8716], ["Se", "1b", 0.5, 0.5, 0.3672], ["Se", "1b", 0.5, 0.5, 0.766]]}}, "notes_on_the_results": {"notes": ["Through their 2 to 5 Se, Ni3, Ni7, Ni8, Ni10 and Ni11 each share edges with 0 to 8 Ni, and corners with 6 to 16 Ni (Ni–Se–Ni 63 to 165°). That count leaves out Ge.", "The strongest bonds, judged by their lengths, form layers, and the shortest contact between those is Se–Se at 3.62 Å.", "The magnetic order is undecided, since the lowest states are too close to rank with confidence. DFT often gives a metal weak moments that the real one lacks, so this one's may not be real."]}, "run_times": {"relaxation_and_ground_state": ["The learned potential PET-OMat, first guess at the structure, which DFT may not use (25 atoms): 6 s on 4 vCPUs (AMD EPYC).", "r²SCAN+rVV10 single point, 2 runs (25 atoms): 60 s (98 k-points, light settings) and 1.9 min (49 k-points, spin-polarised) on 4 vCPUs (Intel Xeon).", "r²SCAN+rVV10 single point, 39 runs (spin-polarised, light settings): from 22 s (25 atoms, 98 k-points) to 10 min (50 atoms, 98 k-points) on 16 vCPUs, summing to 2.3 h.", "r²SCAN+rVV10 relaxation, 6 runs: from 58 s (25 atoms, 128 k-points, spin-polarised, 6 steps) to 7.6 min (50 atoms, 196 k-points, spin-polarised, 3 steps) on 16 vCPUs, summing to 18 min.", "r²SCAN+rVV10 single point with band energies (25 atoms, 392 k-points, bands at 96 k-points, spin-polarised): 3.6 min on 16 vCPUs (Intel Xeon).", "Together these used 43 vCPU-hours."]}}